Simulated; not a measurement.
{"formula": "NaV2O4", "space_group": "Pmmn", "property": "refractive index and optical absorption", "method": {"name": "r²SCAN+U by independent particles, moved to HSE06's gap, without excitons, local fields, phonons or spin–orbit coupling", "program": "dft", "known_error": "We have no test on magnets, and in our tests on 54 other crystals with direct gaps over 1.2 eV, it missed the refractive index measured below the gap by 3% on average."}, "notes": ["HSE06 can hold up moments and open a false gap in a compound that is really a metal, as many with one d electron or a mixed valence are.", "The onsets share the error of HSE06's gap. In our tests on seven magnetic oxides of Ti or V, HSE06's gap was 0.9 to 2.2 eV wider than the measured one.", "The remaining notes are on the crystal's structure and ground state.", "A real form can lie above another if it is made at high pressure or temperature. DFT can also misrank two forms, as r²SCAN puts rutile above anatase, and hcp Co above bcc.", "In our tests on oxides, the gap in r²SCAN with a U missed measured ones by 0.5 eV on average, and was about as often too wide as too narrow.", "r²SCAN+U can choose the wrong magnetic order, or give one to a crystal that really has none."], "caution": "Some of these results are doubtful; see the notes after them.", "values": {"refractive_index_at_long_wavelengths": 2.39, "electronic_permittivity": 5.73, "refractive_index_at_589_nm": 2.05, "refractive_index_at_589_nm_by_polarisation": {"along a": 1.84, "along b": 1.93, "along c": 2.54}, "birefringence_at_long_wavelengths": 0.939, "birefringence_at_589_nm": 0.705, "abbe_number": null, "onset_of_direct_absorption_at_1_per_μm_eV": 1.5, "onset_above_band_gap_eV": 0.04, "onset_of_direct_absorption_at_10_per_μm_eV": 1.88, "direct_absorption_at_589_nm_per_μm": 21, "efficiency_of_an_ideal_solar_cell_0.5_μm_thick_by_direct_absorption_percent": 31.1}, "structure": {"origin_choice": 2, "cell": {"a": 5.981, "b": 11.267, "c": 4.948}, "sites": [["Na", "2a", 0.25, 0.25, 0.1561], ["Na", "2b", 0.25, 0.75, 0.4704], ["V", "4c", 0, 0, 0], ["V", "4e", 0.25, 0.01, 0.5168], ["O", "4e", 0.25, 0.0977, 0.8257], ["O", "4e", 0.25, 0.5824, 0.1808], ["O", "8g", 0.0058, 0.5929, 0.6631]], "relaxed_in": "r²SCAN+U (U = 1 eV on V)", "starting_structure": "a calculated one from the Materials Project"}, "ground_state": {"method": "r²SCAN+U", "program": "dft", "energy_above_hull_meV_per_atom": 35, "magnetic_order": "ferromagnetic", "kind_of_order_is_decided_in_this_method": false}, "notes_on_the_results": {"notes": ["Every transition is moved up by 1.13 eV, which makes the least direct gap 1.46 eV, as in HSE06. That is also its band gap.", "The transition across r²SCAN+U's least direct gap, at Γ, is forbidden or nearly so: its Kane energy 2|p|²/m is under 0.01 eV. No transition at that point up to 3.0 eV higher has a mean Kane energy of 1 eV.", "Some polarisation reaches 1 per μm at 1.49 eV, and at 2.33 eV all of them do, a spread of 0.84 eV. By axis, it is first reached at 1.64 eV along a, 2.33 eV along b and 1.49 eV along c.", "Up to 8 eV, the mean ε₂, smoothed, has peaks of 6.8 at 2.0 eV and 3.9 at 5.9 eV.", "Light of 589 nm lies above the direct gap, so the index there is the real part of a complex one, which we haven't tested and which can change fast with the wavelength. The mean index doesn't rise from 656 nm to 486, where it is 3.65 and 1.71, so it has no Abbe number.", "Sunlight (AM1.5G) offers 30.5 mA/cm² above the band gap of 1.46 eV, of which a film 500 nm thick on a mirror, with no reflection at its front, absorbs 29.2. With only the radiative loss of a perfect absorber with that gap, a film's efficiency would be 31.1%. That is as uncertain as the absorption near the edge.", "The shift exceeds the gap that it corrects, so the strength of the absorption near the edge is uncertain. Where that absorption is strong, the index is uncertain too, even at long wavelengths. In a magnet one shift for all transitions is crude, and those within an ion's own shell, which colour many such crystals, are missing.", "The remaining notes are on the crystal's structure and ground state.", "Another structure of this formula, one from the Materials Project in space group Pnma, lies 35 meV per atom below the crystal.", "The magnetic order is undecided, since the lowest states are too close to rank with confidence.", "The gap depends on the order: in r²SCAN+U and on the same k-points, another state, with opposed spins and no net moment, has a gap that is 0.08 eV wider."]}, "run_times": {"this_property": ["HSE06 single point with band energies (28 atoms, 30 k-points, bands at 8 k-points, spin-polarised): 3.0 min on 16 vCPUs (AMD EPYC).", "r²SCAN+U single point with independent-particle optics, 2 runs (28 atoms, 128 k-points, spin-polarised): 85 s (1 k-point for the optics, 72 empty bands) and 24 min (116 empty bands) on 16 vCPUs (AMD EPYC).", "Together these used 7.5 vCPU-hours."]}}